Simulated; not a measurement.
{"formula": "Sc4CuGa", "space_group": "Cm", "property": "relaxed structure and formation energy", "method": {"name": "r²SCAN", "program": "dft", "known_error": "On alloys and other crystals with few anions or none in our tests, it missed measured formation enthalpies by 0.05 eV per atom and volumes by 1.5% on average. Its competing phases and elements may have used any of our builds. Put on one zero, their energies agreed within 0.13 meV per atom in nine of ten, but about one magnetic run in fifty ended in another state."}, "notes": ["A learned potential took the relaxation's first steps, and DFT finished it. No distortion of lower symmetry was looked for, except any that an order of spins or orbitals brings, so the crystal may be unstable against one.", "The hull is built from a list of measured and predicted phases of these elements, in the same method. Most of those were relaxed by a learned potential and then loosely by DFT, which in a few left the potential's cell as it was.", "In our tests the cohesive energies of 22 transition metals missed by 0.4 eV per atom on average, and a compound carries its elements' errors in proportion.", "The states at the Fermi level are averaged over about 0.1 eV.", "A label such as Sc1 counts that element's sites, in the structure's order.", "The formation energy is relative to hcp Sc (ferromagnetic in r²SCAN, unlike the real metal; the moments lower that metal by about 40 meV per Sc atom), fcc Cu and α-Ga.", "Our list of phases has no other structure of this formula, so none was compared.", "r²SCAN can give a metal moments that are too large, or that the real one lacks, and can choose the wrong order."], "caution": "Some of these results are doubtful; see the notes after them.", "structure": {"cell": {"a": 11.15, "b": 3.41, "c": 7.864, "beta": 123.72}, "sites": [["Sc", "2a", 0, 0, 0], ["Sc", "2a", 0.179, 0, 0.7215], ["Sc", "2a", 0.4156, 0, 0.2768], ["Sc", "2a", 0.7336, 0, 0.4077], ["Cu", "2a", 0.706, 0, 0.0164], ["Ga", "2a", 0.4541, 0, 0.6788]], "relaxed_in": "r²SCAN", "before_relaxation": {"source": "a calculated one from the Alexandria database", "space_group": "Cm", "cell": {"a": 11.131, "b": 3.364, "c": 7.958, "beta": 123.29}, "sites": [["Sc", "2a", 0, 0, 0], ["Sc", "2a", 0.1865, 0, 0.7154], ["Sc", "2a", 0.4248, 0, 0.2845], ["Sc", "2a", 0.7335, 0, 0.3992], ["Cu", "2a", 0.7132, 0, 0.0148], ["Ga", "2a", 0.4584, 0, 0.6767]]}}, "values": {"formation_energy_eV_per_atom": -0.31, "energy_above_hull_meV_per_atom": 65, "cohesive_energy_eV_per_atom": 4.12, "band_gap_eV": 0.0, "states_at_fermi_level_per_eV_per_atom": 0.51, "unenhanced_sommerfeld_coefficient_mJ_per_K2_per_mol_of_atoms": 1.21, "density_g_per_cm3": 4.18, "volume_Å3_per_atom": 20.73, "magnetic_order": "ferromagnetic", "kind_of_order_is_decided_in_this_method": false, "net_moment_μB_per_formula_unit": 1.99, "dimensions_of_bonding": 3, "is_polar": true, "nearest_neighbours_Å": {"Cu–Ga": 2.58, "Sc–Cu": 2.69, "Sc–Ga": 2.77}, "neighbours": {"Sc1": "3 Cu (2 at 2.81 and 1 at 3.35 Å), 2 Ga at 2.85 Å and 8 Sc at 3.27 to 3.44 Å", "Sc2": "2 Cu at 2.76 Å, 3 Ga (2 at 2.89 and 1 at 3.27 Å) and 10 Sc at 3.32 to 3.69 Å", "Sc3": "2 Cu at 2.69 Å, 1 Ga at 2.94 Å and 10 Sc at 3.10 to 3.64 Å", "Sc4": "2 Ga at 2.77 Å, 1 Cu at 2.92 Å and 9 Sc at 3.10 to 3.41 Å", "Cu": "1 Ga at 2.58 Å and 8 Sc (7 at 2.69 to 2.92 and 1 at 3.35 Å)", "Ga": "1 Cu at 2.58 Å and 8 Sc at 2.77 to 3.27 Å"}, "shortest_distances_of_other_pairs_Å": {"Cu–Cu": 3.41, "Ga–Ga": 3.41}, "lowest_mixture_of_other_formulas": [{"formula": "Sc2Cu", "space_group": "Pnma", "share_of_atoms": 0.5, "formation_energy_eV_per_atom": -0.205, "structure_is_by_analogy": true}, {"formula": "Sc2Ga", "space_group": "P6_3/mmc", "share_of_atoms": 0.5, "formation_energy_eV_per_atom": -0.543, "structure_is_by_analogy": true}], "energy_above_that_mixture_meV_per_atom": 65}, "notes_on_the_results": {"notes": ["The magnetic order is undecided, since the lowest states are too close to rank with confidence."]}, "run_times": {"relaxation_and_ground_state": ["The learned potential PET-MAD, first guess at the structure, which DFT may not use (6 atoms): 14 s on 4 vCPUs (AMD EPYC).", "r²SCAN single point, 15 runs (6 atoms): from 11 s (288 k-points, light settings) to 46 s (320 k-points, spin-polarised, light settings) on 4 vCPUs (AMD EPYC), summing to 8.6 min.", "r²SCAN single point, 28 runs (spin-polarised): from 17 s (12 atoms, 150 k-points, light settings) to 2.4 min (24 atoms, 80 k-points, light settings) on 16 vCPUs (AMD EPYC), summing to 18 min.", "r²SCAN relaxation, 3 runs (spin-polarised): from 30 s (12 atoms, 150 k-points, 4 steps) to 1.7 min (12 atoms, 450 k-points, 4 steps) on 16 vCPUs (AMD EPYC), summing to 2.8 min.", "r²SCAN single point with band energies (6 atoms, 900 k-points, bands at 482 k-points, spin-polarised): 45 s on 16 vCPUs (AMD EPYC).", "Together these used 6.3 vCPU-hours."]}}